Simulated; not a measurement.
{"formula": "Tl2AgNp3S8", "space_group": "Cm", "property": "Bader charges", "method": {"name": "r²SCAN+rVV10, with Bader's analysis of the density", "program": "our DFT code", "known_error": "In our tests on over 100 crystals, our DFT code's and VASP's mean charges of an element differed by 0.01 e in the median, and by about 0.3 e at most, in perchlorates, where our DFT code's match a calculation with all the electrons."}, "notes": ["Sites are numbered by element in the order of the structure's list, and are given only where an element's atoms differ by 0.05 e or more.", "A Bader charge is not an oxidation state: in a salt it's usually smaller, and in an alloy it also counts how the atoms share the space.", "Our own script averages the atoms' charges, and gives any maximum of the density on a bond between two like atoms of a non-metal or metalloid to those atoms.", "The values leave out spin–orbit coupling.", "The remaining notes are on the crystal's structure and ground state.", "A partly filled 5f shell has several states in r²SCAN, and a calculation can end in one that is up to 0.1 eV per atom above the lowest, with another gap and another ranking of the magnetic orders. An order of the 5f electrons can distort a crystal far more here than it really does: in our tests it strained a cubic one by 3.5%.", "The ground state's moments on neptunium are the spins alone, without the orbital moments that spin–orbit coupling brings. The real moments on neptunium, and their order, may be quite different, or they may vanish.", "r²SCAN puts the filled 5f levels of neptunium too high and the empty ones too low, so the real gap may be much wider than r²SCAN's.", "The ground state's band edges weren't searched for again with spin–orbit coupling, so its gap with that may be too wide. The ground state's two gaps alone don't show whether spin–orbit coupling has inverted the bands.", "r²SCAN+rVV10 can choose the wrong magnetic order, or give one to a crystal that really has none."], "caution": "The crystal's structure or ground state is in some doubt; see the notes after the results.", "structure": {"cell": {"a": 13.904, "b": 7.78, "c": 7.634, "beta": 106.74}, "sites": [["Tl", "2a", 0, 0, 0], ["Tl", "2a", 0.3426, 0, 0.9982], ["Ag", "2a", 0.4527, 0, 0.5101], ["Np", "2a", 0.9301, 0, 0.4852], ["Np", "4b", 0.1809, 0.2518, 0.4771], ["S", "2a", 0.1283, 0, 0.6807], ["S", "2a", 0.2059, 0, 0.258], ["S", "2a", 0.6541, 0, 0.6915], ["S", "2a", 0.7376, 0, 0.2795], ["S", "4b", 0.3772, 0.2385, 0.6696], ["S", "4b", 0.4823, 0.2477, 0.2879]], "relaxed_in": "r²SCAN+rVV10", "starting_structure": "a calculated one from the Alexandria database"}, "values": {"mean_charges_e": {"Tl": 0.66, "Ag": 0.55, "Np": 2.03, "S": -0.99}, "charges_of_unlike_sites_e": {"S1": -1.09, "S2": -1.01, "S3": -0.94, "S4": -1.05, "S5": -0.95, "S6": -0.99}, "mean_basin_volumes_Å3": {"Tl": 32.0, "Ag": 18.9, "Np": 18.9, "S": 30.2}}, "ground_state": {"method": "r²SCAN+rVV10", "program": "our DFT code", "energy_above_hull_meV_per_atom": 120, "magnetic_order": "antiferromagnetic", "kind_of_order_is_decided_in_this_method": false}, "notes_on_the_results": {"notes": ["The basins leave out 4% of the cell, where the density is under 0.001 electrons per bohr³.", "The remaining notes are on the crystal's structure and ground state.", "The crystal's relaxation began in space group R3m with 14 atoms in the primitive cell, and didn't keep that symmetry.", "The magnetic order is undecided, since a start with parallel spins from this structure ends lower.", "Relaxed from the crystal's structure, a start with parallel spins ends as low or lower, so the magnetic order is in doubt."]}, "run_times": {"this_property": ["Our DFT code, r²SCAN+rVV10 single point with Bader charges (28 atoms, 60 k-points, spin-polarised): 23 min on 16 vCPUs (Intel Xeon)."]}}